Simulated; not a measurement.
{"formula": "Ag5Sc2F12", "space_group": "C2/m", "property": "band gap", "method": {"name": "HSE06, without phonons or spin–orbit coupling", "program": "dft", "known_error": "We have no test on such magnets, and in our tests on 44 magnetic insulators of 3d metals HSE06 missed the measured gap by 0.7 eV on average."}, "notes": ["Whether the gap is direct is judged in the zone of the magnetic cell, which is twice as large as the crystal's primitive cell and folds its bands.", "The remaining notes are on the crystal's structure and ground state.", "r²SCAN can choose the wrong magnetic order, or give one to a crystal that really has none."], "values": {"band_gap_eV": 1.68, "gap_type": "indirect, but nearly direct", "least_direct_gap_eV": 1.7, "sizes_of_the_largest_moments_within_atomic_spheres_μB": {"Ag": 0.61}}, "structure": {"cell": {"a": 12.115, "b": 7.464, "c": 6.609, "beta": 119.98}, "sites": [["Ag", "2a", 0, 0, 0], ["Ag", "4i", 0.2674, 0, 0.5384], ["Ag", "4i", 0.3006, 0, 0.983], ["Sc", "4h", 0, 0.2507, 0.5], ["F", "4i", 0.1001, 0, 0.6685], ["F", "4i", 0.4933, 0, 0.6769], ["F", "8j", 0.0664, 0.188, 0.2689], ["F", "8j", 0.1881, 0.3076, 0.716]], "relaxed_in": "r²SCAN", "starting_structure": "a calculated one from the Alexandria database"}, "ground_state": {"method": "r²SCAN", "program": "dft", "energy_above_hull_meV_per_atom": 58, "band_gap_eV": 0.24, "magnetic_order": "antiferromagnetic"}, "run_times": {"this_property": ["HSE06 single point with band energies, 2 runs (38 atoms, 15 k-points, spin-polarised): 64 s (bands at 7 k-points) and 1.7 min (bands at 16 k-points) on 32 vCPUs (AMD EPYC)."]}}